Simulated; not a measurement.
{"formula": "MgTiRhGa", "space_group": "F-43m", "property": "band gap under pressure", "method": {"name": "r²SCAN, from cells of slightly less and more volume with the shape and atoms relaxed, at 0 K", "program": "dft", "known_error": "In our tests of r²SCAN on nine mostly stiff crystals without moments, the gap's dE/d ln V was on average 1.0 eV from the measured one and its dE/dP 7 meV per GPa, though a soft crystal's error per GPa can be many times that."}, "notes": ["The remaining notes are on the crystal's structure and ground state.", "In an intermetallic compound, boride, carbide or silicide of a transition metal, the gap in r²SCAN can be too wide as well as too narrow."], "values": {"gap_slope_with_pressure_meV_per_GPa": 14.6, "gap_slope_with_log_volume_eV": -2.08, "least_direct_gap_slope_with_log_volume_eV": -2.15, "hydrostatic_bulk_modulus_GPa": 142}, "structure": {"cell": {"a": 6.202}, "sites": [["Mg", "4a", 0, 0, 0], ["Ti", "4c", 0.25, 0.25, 0.25], ["Rh", "4b", 0.5, 0.5, 0.5], ["Ga", "4d", 0.75, 0.75, 0.75]], "relaxed_in": "r²SCAN", "starting_structure": "a calculated one from the Open Quantum Materials Database"}, "ground_state": {"method": "r²SCAN", "program": "dft", "energy_above_hull_meV_per_atom": 65, "band_gap_eV": 0.9, "magnetic_order": "none"}, "notes_on_the_results": {"notes": ["With 2% less and more volume (steps of 0.02 in ln V), and the shape and atoms relaxed, the pressure changes by +2.98 and −2.72 GPa, which is a bulk modulus of 142 GPa.", "The r²SCAN gap changes by +42 meV when squeezed and by −41 meV when stretched, so dE/d ln V is −2.08 eV and dE/dP is 14.6 meV per GPa.", "The least direct gap changes by +43 meV when squeezed and by −43 meV when stretched, so its dE/d ln V is −2.15 eV and its dE/dP is 15.1 meV per GPa."]}, "run_times": {"this_property": ["r²SCAN relaxation in a fixed cell, 3 runs (4 atoms, 9×9×9 k-mesh, 1 step): 4 to 10 s each on 4 vCPUs (AMD EPYC), summing to 19 s.", "r²SCAN single point with band energies, 3 runs (4 atoms, 7×7×7 k-mesh, bands at 34 k-points): 4 to 9 s each on 4 vCPUs (AMD EPYC), summing to 19 s.", "Together these used 2.5 vCPU-minutes."]}}